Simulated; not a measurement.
{"formula": "Ag4Au3Sn2", "space_group": "C2/m", "property": "Mössbauer parameters", "of": {"nucleus": "119Sn"}, "method": {"name": "r²SCAN", "program": "dft", "known_error": "In our tests its isomer shifts missed 27 measured ones by 0.12 mm/s on average, and its splittings were typically a quarter off, and too large for tin(II)."}, "notes": ["The parameters are for atoms at rest. Velocities are for the γ ray of 23.87 keV. The splitting has the sign of eQVzz, for the excited level's tabulated quadrupole moment Q of −132 mb (Stone, IAEA, INDC(NDS)-0833, 2021).", "The isomer shift is against CaSnO₃ or SnO₂, from the density at the nucleus by a straight line that is fitted to the measured shifts of 27 sites. How well it ranks similar crystals hasn't been tested.", "Spin–orbit coupling is left out, which can move the gradients at and beside Au and Sn. In our tests it moved some heavy elements' by next to nothing, and Bi's in Bi₂Se₃ by over half."], "values": {"sites": {"Sn": {"isomer_shift_mm_per_s": 2.19, "quadrupole_splitting_mm_per_s": -0.08, "Vzz_1e21_V_per_m2": 0.96, "asymmetry": 0.33, "Vzz_axis": "at 52° to its shortest bond (to Au)"}}}, "structure": {"cell": {"a": 9.656, "b": 4.216, "c": 8.939, "beta": 112.28}, "sites": [["Ag", "4i", 0.005, 0, 0.6661], ["Ag", "4i", 0.3307, 0, 0.1105], ["Au", "2a", 0, 0, 0], ["Au", "4i", 0.3366, 0, 0.4454], ["Sn", "4i", 0.3355, 0, 0.7728]], "relaxed_in": "r²SCAN", "starting_structure": "a calculated one from the Alexandria database"}, "ground_state": {"method": "r²SCAN", "program": "dft", "energy_above_hull_meV_per_atom": 63, "magnetic_order": "none"}, "notes_on_the_results": {"notes": ["At Sn, a coarser mesh of k-points changes the quadrupole splitting by 0.01 mm/s.", "By Löwdin's projections, Sn's valence shell holds 1.68 s and 3.07 p electrons, of which the p orbital along the axis of Vzz holds 1.01 electrons, and the two across it 1.03 each on average. These counts move charge from anions to cations, so they compare only between sites with like neighbours, and to about 0.03 electron. In our tests an imbalance of under 0.2 electron followed the gradient poorly. In a few test crystals an s electron was worth about +3.6 mm/s of shift, and a p electron −0.4."]}, "run_times": {"this_property": ["r²SCAN single point with electric field gradients, 2 runs (9 atoms): 22 s (1,152 k-points) and 26 s (2,560 k-points) on 16 vCPUs (AMD EPYC).", "r²SCAN single point (9 atoms, 576 k-points): 16 s on 16 vCPUs (AMD EPYC).", "Together these used 17 vCPU-minutes."]}}